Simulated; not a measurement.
{"layers_of": "CH2CHCH2", "formula": "C3H5", "series": "Only the coverage changes.", "face": "δ-Ni₂Si(100)", "about": "Part of a network of reactions for the thermal atomic layer deposition of Ni2Si on itself. The slab was cut from the crystal at rev-vdW-DF2's lattice (a = 5.016, b = 3.715, c = 7.040 Å), and is 6.9 Å thick, with its lowest 44% of atoms held and Ni outermost. In rev-vdW-DF2 it had the lowest surface energy, by only 1 to 3%, of 57 endings of 9 low-index faces that aren't polar, each in its smallest cell, at chemical potentials midway between those of the film's equilibria with its two neighbouring solids. In rev-vdW-DF2's tests of this slab with Cl, CO and an adatom, a finer k-mesh than the energies' moved an energy of adsorption by up to 0.007 eV (0.5%), a wider cell (where the site was the same) by 0.009 eV (0.7%), and more held layers by 0.07 eV (5.0%), where the percentages are of those energies' mean size. The film is taken to be this form of the crystal, though it may grow in another, or be amorphous.", "method": "Plane-wave PAW DFT in our DFT code. rev-vdW-DF2 made the structures and vibrations, from starts that learned potentials proposed, and r²SCAN+rVV10, optB88-vdW and RPBE are single points on those structures. optB88-vdW is close kin to rev-vdW-DF2, so their agreement shows little. RPBE has no dispersion, so it binds large fragments too weakly, to the slab and to each other. A star marks what is adsorbed. Energies are electronic, with no zero-point energy unless they say so. PET-MAD ran with D3 dispersion. The slab is Ni48Si24, with its lowest 32 atoms held, in a cell of 1.05 nm² by 25 Å, with a dipole correction. Its k-mesh is 2×2 shifted for structures and 3×3 for energies, which are extrapolated from a Gaussian smearing of 0.2 eV. Each energy had a search for lower electronic states. rev-vdW-DF2's also tested for a magnet, and the other methods have spin only where it found one. Each layer is the lowest that was found with every copy whole and touching the slab, and with no atom of the slab over about 1.8 Å from its site. It has to repeat with the cell, so an order that doesn't fit is missed. Copies may not come within bonding distance, of about 1.25 single bonds, except by metal, Si or B atoms, or as bare P. Nothing here tests a layer against breaking up, or against a compound of the film.", "known_errors": ["Against 9 binding energies of H, O and small molecules on Ru, Rh and Ir, derived from measurements, the mean absolute error was 0.33 eV (29% of the mean size) in rev-vdW-DF2, 0.49 (43%) in r²SCAN+rVV10, 0.33 (29%) in optB88-vdW and 0.29 (25%) in RPBE. In rev-vdW-DF2, all of them were too strong. RPBE's error is mostly that of NH₃ and two alkanes, which it binds too weakly or not at all. In rev-vdW-DF2, 7 differences between them of over 0.2 eV (0.61 on average) were 25% off, and 100% had the right sign. So rev-vdW-DF2 missed our pass mark (0.2 eV and 25%, with differences under 50% off and 85% right in sign). Trends between faces are barely tested. No measured case had a halogen, a precursor or a large ligand, or was on Mo or a compound.", "Against the 7 densest layers seen in vacuum on Ru and Rh, the mean absolute error was 0.10 of a layer (17% of the mean size) in rev-vdW-DF2, 0.14 (23%) in r²SCAN+rVV10, 0.10 (17%) in optB88-vdW and 0.08 (14%) in RPBE. Ours end where one more molecule binds by under 30 kT, partly at assumed temperatures, and Cl's and Br's were 56% and 31% too dense in rev-vdW-DF2, though slow sticking may limit the measured ones. Against 2 measured falls of binding with coverage on Ru, the mean absolute error was 0.18 eV (41% of the mean size) in rev-vdW-DF2, 0.15 (34%) in r²SCAN+rVV10, 0.18 (40%) in optB88-vdW and 0.07 (16%) in RPBE. So rev-vdW-DF2 met our pass mark (20% in the layers, and 0.2 eV and 50% in the falls). No measured case was of a large ligand, or on Mo or a compound.", "For 42 random fragments and faces, a search twice as long from another seed differed by 0.010 eV a copy on average over 216 counts (4% of their mean change with coverage), and 0.24 at worst, where no atom of the slab had moved by over 0.8 Å. Where one had, it was 0.037 eV a copy on average over 69 counts (11% of their mean change with coverage), and 0.23 at worst.", "In 54 random cases with no spin in the narrower cells, VASP's r²SCAN+rVV10 gave the changes in a copy's mean energy with coverage within 0.011 eV of this program's on average (2.4% of their mean size), and 0.05 eV at worst."], "search": "At each count the learned potential PET-MAD began 48 to 96 relaxations, of ordered and random arrangements and of changes to the lowest. Another learned potential also ranked the lowest, with short anneals. DFT relaxed up to 5 of each count, and a lower one may exist.", "reaction": "3 CH4(g) → CH2CHCH2* + 3.5 H2(g)", "how_to_read": "A further copy's energy is the mean for those added since the row before. Structures have z from the clean slab's highest atom, and leave out H. Distances between copies leave out H.", "clean_face_in_rev-vdW-DF2": {"sides_Å": [[10.24, 0.0], [-0.55, 10.22]], "repeats_of_its_smallest_cell": 4, "work_function_eV": 4.95, "highest_atoms_Å": "Ni 7.19 0.84 -2.36; Ni 4.50 3.40 -2.36; Ni 9.34 8.51 -2.36; Ni 1.80 5.95 -2.36; Ni 5.19 6.83 -1.86; Ni 2.49 9.38 -1.86; Ni 7.89 4.27 -1.86; Ni 0.35 1.72 -1.85; Ni 6.86 8.59 -1.33; Ni 4.71 0.92 -1.33; Ni 9.55 6.03 -1.33; Ni 2.01 3.48 -1.33; Si 8.38 10.20 -0.63; Si 6.24 2.53 -0.63; Si 0.85 7.64 -0.63; Si 3.54 5.09 -0.63; Si 4.67 8.98 -0.65; Si 2.52 1.31 -0.65; Si 7.36 6.42 -0.64; Si -0.17 3.87 -0.65; Ni 3.08 7.30 -0.69; Ni 0.39 9.86 -0.69; Ni 5.78 4.75 -0.69; Ni 8.47 2.20 -0.69; Ni 6.74 0.36 0.00; Ni 4.04 2.91 0.00; Ni 8.88 8.02 0.00; Ni 1.34 5.47 0.00"}, "layers": [{"copies": 1, "per_nm²": 1.0, "each_further_copy_eV": {"rev-vdW-DF2": 1.95, "r²SCAN+rVV10": 2.17, "optB88-vdW": 1.95, "RPBE": 2.94, "range": "0.99 eV, 44% of their mean size (0.22 eV without RPBE)", "signs": "agree"}, "in_rev-vdW-DF2": {"copies_by_their_bonds": {"C to 1 Ni (×3)": 1}, "bonds_to_the_slab_Å": {"C–Ni": "2.04 to 2.10"}, "mean_bader_charge_e": -0.18, "work_function_eV": 4.55, "largest_move_of_a_slab_atom_Å": 0.37, "structure_Å": "C 2.91 7.04 1.70; C 1.65 6.38 1.98; C 1.46 4.99 2.11"}}, {"copies": 2, "per_nm²": 1.9, "each_further_copy_eV": {"rev-vdW-DF2": 1.99, "r²SCAN+rVV10": 2.16, "optB88-vdW": 1.99, "RPBE": 3.04, "range": "1.05 eV, 46% of their mean size (0.17 eV without RPBE)", "signs": "agree"}, "mean_of_all_copies_eV": {"rev-vdW-DF2": 1.97, "r²SCAN+rVV10": 2.16, "optB88-vdW": 1.97, "RPBE": 2.99}, "in_rev-vdW-DF2": {"copies_by_their_bonds": {"C to 1 Ni (×3)": 2}, "bonds_to_the_slab_Å": {"C–Ni": "2.00 to 2.28"}, "to_the_nearest_other_copy_Å": "4.27", "mean_bader_charge_e": -0.22, "work_function_eV": 4.36, "largest_move_of_a_slab_atom_Å": 0.38, "structure_Å": "C 2.91 7.05 1.70; C 1.63 6.42 1.98; C 1.41 5.03 2.12; C 6.59 10.62 2.12; C 6.93 9.27 1.93; C 8.29 8.73 1.87"}}, {"copies": 3, "per_nm²": 2.9, "each_further_copy_eV": {"rev-vdW-DF2": 2.05, "r²SCAN+rVV10": 2.24, "optB88-vdW": 2.05, "RPBE": 3.28, "range": "1.23 eV, 51% of their mean size (0.19 eV without RPBE)", "signs": "agree"}, "mean_of_all_copies_eV": {"rev-vdW-DF2": 2.0, "r²SCAN+rVV10": 2.19, "optB88-vdW": 2.0, "RPBE": 3.09}, "in_rev-vdW-DF2": {"copies_by_their_bonds": {"C to 1 Ni (×3)": 3}, "bonds_to_the_slab_Å": {"C–Ni": "2.00 to 2.33"}, "to_the_nearest_other_copy_Å": "3.57 to 3.71", "mean_bader_charge_e": -0.25, "work_function_eV": 4.24, "largest_move_of_a_slab_atom_Å": 0.36, "structure_Å": "C 2.83 7.14 1.69; C 2.37 5.79 1.92; C 1.06 5.30 2.10; C 4.35 2.82 2.09; C 4.76 1.49 1.88; C 6.12 0.99 1.86; C 10.25 9.92 1.66; C 9.67 8.63 1.97; C 8.30 8.31 2.06"}}, {"copies": 4, "per_nm²": 3.8, "each_further_copy_eV": {"rev-vdW-DF2": 2.47, "r²SCAN+rVV10": 2.67, "optB88-vdW": 2.48, "RPBE": 3.99, "range": "1.52 eV, 52% of their mean size (0.20 eV without RPBE)", "signs": "agree"}, "mean_of_all_copies_eV": {"rev-vdW-DF2": 2.11, "r²SCAN+rVV10": 2.31, "optB88-vdW": 2.12, "RPBE": 3.31}, "in_rev-vdW-DF2": {"copies_by_their_bonds": {"C to 1 Ni (×3)": 4}, "bonds_to_the_slab_Å": {"C–Ni": "2.02 to 2.11"}, "to_the_nearest_other_copy_Å": "3.39", "mean_bader_charge_e": -0.27, "work_function_eV": 4.19, "largest_move_of_a_slab_atom_Å": 0.31, "structure_Å": "C 0.99 5.38 2.03; C 2.29 5.91 1.88; C 2.81 7.24 1.64; C 8.53 7.93 2.03; C 9.83 8.46 1.88; C 10.35 9.80 1.64; C 6.38 0.27 2.03; C 7.68 0.80 1.88; C 8.21 2.13 1.64; C 3.68 2.82 2.03; C 4.98 3.35 1.88; C 5.51 4.69 1.64"}}, {"copies": 5, "per_nm²": 4.8, "each_further_copy_eV": {"rev-vdW-DF2": 3.85, "r²SCAN+rVV10": 4.02, "optB88-vdW": 3.79, "RPBE": 5.29, "range": "1.50 eV, 35% of their mean size (0.23 eV without RPBE)", "signs": "agree"}, "mean_of_all_copies_eV": {"rev-vdW-DF2": 2.46, "r²SCAN+rVV10": 2.65, "optB88-vdW": 2.45, "RPBE": 3.71}, "in_rev-vdW-DF2": {"copies_by_their_bonds": {"C to 1 Ni (×3)": 4, "C to 1 Ni and 1 Si; H to 1 Ni": 1}, "bonds_to_the_slab_Å": {"C–Ni": "2.02 to 2.26", "C–Si": "1.95", "H–Ni": "1.77"}, "to_the_nearest_other_copy_Å": "3.00 to 3.32", "mean_bader_charge_e": -0.33, "work_function_eV": 4.02, "largest_move_of_a_slab_atom_Å": 0.33, "structure_Å": "C 7.46 0.66 2.13; C 6.48 -0.34 2.07; C 5.18 -0.01 1.63; C 8.70 3.77 3.39; C 8.83 3.97 2.07; C 9.55 3.06 1.13; C 5.49 4.70 1.64; C 4.91 3.40 1.93; C 3.57 2.95 2.05; C -1.44 8.05 2.10; C -0.17 8.59 1.82; C 0.26 9.96 1.62; C 3.00 7.34 1.58; C 2.45 6.03 1.84; C 1.15 5.55 2.07"}}, {"copies": 6, "per_nm²": 5.7, "each_further_copy_eV": {"rev-vdW-DF2": 4.39, "r²SCAN+rVV10": 4.59, "optB88-vdW": 4.37, "RPBE": 5.88, "range": "1.51 eV, 31% of their mean size (0.22 eV without RPBE)", "signs": "agree"}, "mean_of_all_copies_eV": {"rev-vdW-DF2": 2.78, "r²SCAN+rVV10": 2.97, "optB88-vdW": 2.77, "RPBE": 4.07}, "in_rev-vdW-DF2": {"copies_by_their_bonds": {"C to 1 Ni (×3)": 4, "C to 1 Si": 1, "C to 1 Ni and 1 Si; H to 1 Ni": 1}, "bonds_to_the_slab_Å": {"C–Ni": "2.01 to 2.29", "C–Si": "1.95 to 1.98", "H–Ni": "1.77"}, "to_the_nearest_other_copy_Å": "2.91 to 3.22", "mean_bader_charge_e": -0.39, "work_function_eV": 3.77, "largest_move_of_a_slab_atom_Å": 0.37, "structure_Å": "C 7.33 1.29 2.02; C 6.65 0.09 2.19; C 5.35 -0.12 1.69; C 9.71 3.40 3.69; C 9.17 3.50 2.47; C 9.80 3.03 1.21; C 5.30 4.41 1.54; C 4.60 3.24 2.01; C 3.23 2.94 2.01; C -1.05 9.21 1.94; C 0.35 9.25 1.72; C 1.10 10.43 1.48; C 3.12 7.33 1.51; C 2.41 6.12 1.86; C 1.05 5.88 2.05; C 6.96 6.73 3.60; C 6.88 6.97 2.28; C 7.86 6.49 1.26"}}, {"copies": 7, "per_nm²": 6.7, "each_further_copy_eV": {"rev-vdW-DF2": 4.46, "r²SCAN+rVV10": 4.92, "optB88-vdW": 4.17, "RPBE": 5.24, "range": "1.07 eV, 23% of their mean size (0.75 eV without RPBE)", "signs": "agree"}, "mean_of_all_copies_eV": {"rev-vdW-DF2": 3.02, "r²SCAN+rVV10": 3.25, "optB88-vdW": 2.97, "RPBE": 4.24}, "in_rev-vdW-DF2": {"copies_by_their_bonds": {"C to 1 Ni": 2, "C to 1 Ni and 1 Si; H to 1 Ni": 2, "C to 1 Ni (×3)": 2, "C to 1 Si; H to 1 Ni": 1}, "bonds_to_the_slab_Å": {"C–Ni": "2.00 to 2.29", "C–Si": "1.97 to 1.99", "H–Ni": "1.77 to 1.79"}, "to_the_nearest_other_copy_Å": "3.12 to 3.19", "mean_bader_charge_e": -0.39, "work_function_eV": 4.17, "largest_move_of_a_slab_atom_Å": 0.35, "structure_Å": "C 4.19 4.60 3.91; C 4.79 3.82 2.99; C 4.15 2.88 2.07; C 1.96 0.23 3.73; C 1.78 0.90 2.58; C 2.13 0.35 1.23; C 4.50 8.75 3.69; C 4.57 9.49 2.58; C 5.30 9.07 1.35; C 9.10 8.29 2.05; C 8.03 8.57 3.00; C 8.03 9.52 3.96; C 7.82 5.37 3.40; C 7.85 5.42 2.07; C 6.70 5.76 1.17; C 9.46 2.68 1.31; C 8.68 1.50 1.57; C 7.30 1.56 1.90; C 3.01 6.72 1.48; C 1.70 6.34 1.94; C 1.26 5.01 2.08"}}, {"copies": 8, "per_nm²": 7.6, "each_further_copy_eV": {"rev-vdW-DF2": 5.52, "r²SCAN+rVV10": 5.98, "optB88-vdW": 5.35, "RPBE": 6.64, "range": "1.29 eV, 22% of their mean size (0.63 eV without RPBE)", "signs": "agree"}, "mean_of_all_copies_eV": {"rev-vdW-DF2": 3.33, "r²SCAN+rVV10": 3.59, "optB88-vdW": 3.27, "RPBE": 4.54}, "in_rev-vdW-DF2": {"copies_by_their_bonds": {"C to 1 Ni": 4, "C to 1 Ni (×2); C to 2 Ni": 1, "C to 2 Ni; H to 1 Ni": 1, "C to 1 Ni and 1 Si; H to 1 Ni": 1, "C to 1 Si; H to 1 Ni": 1}, "bonds_to_the_slab_Å": {"C–Ni": "2.01 to 2.34", "C–Si": "1.95 to 1.96", "H–Ni": "1.67 to 1.78"}, "to_the_nearest_other_copy_Å": "2.85 to 3.05", "mean_bader_charge_e": -0.32, "work_function_eV": 4.2, "largest_move_of_a_slab_atom_Å": 0.44, "structure_Å": "C 5.76 10.27 4.35; C 5.24 10.12 3.12; C 5.87 9.56 1.94; C 5.13 4.76 1.32; C 4.19 3.84 1.90; C 4.50 2.49 2.03; C 8.12 2.36 3.89; C 7.80 2.52 2.59; C 8.19 1.57 1.53; C 3.90 7.11 3.67; C 3.22 7.68 2.66; C 2.61 6.96 1.54; C 1.76 1.13 3.50; C 1.47 1.16 2.19; C 2.20 0.46 1.10; C -0.55 8.82 2.12; C -1.14 8.55 3.44; C -0.41 8.19 4.52; C 0.56 4.42 1.77; C 0.55 5.25 2.99; C 1.28 5.00 4.09; C 7.25 5.89 3.69; C 7.05 6.49 2.51; C 7.94 6.29 1.33"}}, {"copies": 9, "per_nm²": 8.6, "mean_of_all_copies_eV": {"rev-vdW-DF2": 3.69, "r²SCAN+rVV10": 3.98, "optB88-vdW": 3.6, "RPBE": 4.97}, "in_rev-vdW-DF2": {"copies_by_their_bonds": {"C to 1 Ni": 4, "C to 1 Si": 3, "C to 1 Ni and 1 Si; H to 1 Ni": 1, "C to 1 Ni and 1 Si (×3)": 1}, "bonds_to_the_slab_Å": {"C–Ni": "1.99 to 2.13", "C–Si": "1.93 to 2.33", "H–Ni": "1.75"}, "to_the_nearest_other_copy_Å": "2.69 to 3.11", "mean_bader_charge_e": -0.43, "work_function_eV": 4.37, "largest_move_of_a_slab_atom_Å": 1.41, "structure_Å": "C 6.43 6.15 1.21; C 7.00 6.21 2.58; C 7.30 5.23 3.45; C 1.08 5.47 3.99; C 0.29 4.86 3.10; C 0.26 5.01 1.62; C 4.55 3.24 4.30; C 3.66 3.07 3.30; C 3.57 3.81 2.05; C -1.27 8.33 4.37; C -0.96 8.74 3.13; C -0.74 7.85 1.98; C 8.38 3.35 1.14; C 7.35 2.32 1.12; C 5.93 2.72 1.40; C 0.15 1.97 4.42; C -0.21 1.80 3.14; C 0.64 1.96 1.93; C 2.56 -0.21 3.85; C 2.39 -0.23 2.52; C 3.33 0.36 1.54; C 6.95 -0.64 1.98; C 6.34 0.04 3.13; C 6.97 0.53 4.22; C 3.03 7.12 1.68; C 3.92 7.63 2.72; C 4.38 6.95 3.78"}}], "denser_layers": "The search stopped once further copies bound over 3.5 eV more weakly than a lone one on PET-MAD. Beyond 7 in the cell further copies bind over 3.5 eV more weakly than a lone one in rev-vdW-DF2, so those rows are forced packings. A real layer may saturate well before that, or take up more by rebuilding the face further.", "whether_the_methods_agree_on_further_copies": {"margin_eV": 0.05, "on_each_member's_sign": {"agree": 8, "disagree": 0}, "on_each_pair's_order": {"agree": 25, "disagree": 2, "too_close_to_tell": 1}}, "doubts": ["Some of these results are doubtful; see the notes after them."], "notes_on_the_results": {"doubts": ["With 9 in the cell, atoms of the slab move by up to 1.4 Å, which the listed structures don't show. So those energies include a lifting of atoms or a rebuilding of the face, which wasn't searched for itself. They can lie several eV a cell above the lowest, so no further copy's energy is listed between such a row and the next."]}, "run_times": ["a search for a fragment's layers with the learned potential PET-MAD (152 atoms): 7,235 s on 16 vCPUs (AMD EPYC).", "anneals by molecular dynamics, and relaxations with a learned potential, and not DFT, 9 runs (80 to 144 atoms): 103 to 118 s each on one shared H100.", "relaxations with a learned potential, and not DFT, 9 runs (80 to 144 atoms): 1 to 2 s each on one shared H100.", "rev-vdW-DF2 relaxation of a slab in our DFT code, 37 runs (72 to 144 atoms): 23 to 483 s each on 16 vCPUs (AMD EPYC).", "rev-vdW-DF2 single point on a slab in our DFT code, with a search for lower electronic states, 11 runs (72 to 144 atoms): 17 to 484 s each on 16 vCPUs (AMD EPYC).", "r²SCAN+rVV10 single point on a slab in our DFT code, with a search for lower electronic states, 10 runs (72 to 144 atoms): 100 to 236 s each on 16 vCPUs (AMD EPYC).", "optB88-vdW single point on a slab in our DFT code, with a search for lower electronic states, 10 runs (72 to 144 atoms): 37 to 96 s each on 16 vCPUs (AMD EPYC).", "RPBE single point on a slab in our DFT code, with a search for lower electronic states, 10 runs (72 to 144 atoms): 30 to 63 s each on 16 vCPUs (AMD EPYC)."]}